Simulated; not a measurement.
{"formula": "SOF2", "space_group": "P2_1/c", "property": "orbital make-up of the electronic states", "method": {"name": "r²SCAN+rVV10, with Löwdin's projections of the states", "program": "our DFT code", "known_error": "In our tests on 61 crystals, our DFT code and VASP agreed within 0.05 eV on a centre and 1 point on a share nine times in ten, but another choice of orbitals often changes a share by 10 to 60% of itself, and typically moves a centre by 0.1 eV, or by 0.3 for an early metal's d and 0.7 for a metal's p."}, "notes": ["Our DFT code projects the states on free atoms' orbitals, made orthogonal by Löwdin's method, and our own script averages over energy, so counts and shares are approximate.", "A shell's centre is the mean energy of the middle 80% of its filled states, over all its element's atoms, and its marks are the means around their 10% and 90% points. Its count includes its share of the bonds, so a formally empty shell has one too.", "What a shell has below the lowest energy that is counted, as in the 2s bands of N, O and F, is left out, so its count can be short.", "Energies are from the valence-band top, and states are counted down to −12 eV. A shell may have gaps between its marks, so its centre is a mean and needn't be a level. Weight in a distant band can pull a mark far out, and the centre too.", "The shares of the highest filled and the lowest empty state are means over any states that are degenerate with them. Those within 0.3 eV can differ, since a flatter band nearby can outweigh that state.", "The rest of the states lies in shells that aren't named, such as most elements' outer s, or in no orbital, as between the atoms.", "The remaining notes are on the crystal's structure and ground state.", "In a crystal of molecules, the gap in r²SCAN+rVV10 was typically 35 to 45% narrower than by G₀W₀ in our tests."], "structure": {"cell": {"a": 5.146, "b": 6.689, "c": 13.97, "beta": 98.48}, "sites": [["S", "4e", 0.0393, 0.2352, 0.347], ["S", "4e", 0.4473, 0.1688, 0.1345], ["O", "4e", 0.0083, 0.7044, 0.2556], ["O", "4e", 0.4692, 0.5315, 0.6709], ["F", "4e", 0.1654, 0.5934, 0.11], ["F", "4e", 0.1828, 0.1696, 0.0575], ["F", "4e", 0.2819, 0.0928, 0.3855], ["F", "4e", 0.3698, 0.6767, 0.4486]], "relaxed_in": "r²SCAN+rVV10", "starting_structure": "a calculated one from the Materials Project"}, "values": {"filled_shells": {"S 3p": {"electrons_per_atom": 2.0, "centre_eV": -5.0, "lower_mark_eV": -8.0, "upper_mark_eV": -0.6}, "O 2p": {"electrons_per_atom": 4.7, "centre_eV": -2.57, "lower_mark_eV": -6.0, "upper_mark_eV": -0.3}, "F 2p": {"electrons_per_atom": 5.4, "centre_eV": -4.31, "lower_mark_eV": -8.1, "upper_mark_eV": -1.9}}, "shares_within_0.3_eV_of_the_valence_band_top_percent": {"O 2p": 46, "F 2p": 20, "S 3p": 15, "the rest": 19}, "shares_within_0.3_eV_of_the_conduction_band_bottom_percent": {"S 3p": 61, "F 2p": 15, "O 2p": 12, "the rest": 12}, "shares_of_the_highest_filled_state_percent": {"O 2p": 44, "F 2p": 20, "S 3p": 15, "the rest": 21}, "shares_of_the_lowest_empty_state_percent": {"S 3p": 62, "F 2p": 16, "O 2p": 11, "the rest": 12}}, "ground_state": {"method": "r²SCAN+rVV10", "program": "our DFT code", "energy_above_hull_meV_per_atom": 0, "magnetic_order": "none"}, "notes_on_the_results": {"notes": ["The remaining notes are on the crystal's structure and ground state.", "An estimate puts this formula's other structure higher. It rests on a stored DFT result in our DFT code's r²SCAN+D4, shifted by a fit to the scale of our DFT code's r²SCAN+rVV10. Only the shift depends on a structure that a learned potential relaxed."]}, "run_times": {"this_property": ["Our DFT code, r²SCAN+rVV10 single point with density of states (32 atoms, 60 k-points, 396-point k-mesh for the density of states): 60 s on 16 vCPUs (AMD EPYC)."]}}